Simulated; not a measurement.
{"formula": "MoNi4Ru", "space_group": "Cmcm", "property": "electric field gradients and quadrupole couplings", "method": {"name": "r²SCAN", "program": "our DFT code", "known_error": "In our tests on 74 crystals, none a known magnet or with a U, 83 quadrupole couplings lay typically 10% from the measured ones, but small ones can be far off, and in four salts with nearly degenerate d orbitals Fe's Mössbauer splittings were mostly 1.6 to 3 times too large."}, "notes": ["The gradients are for atoms at rest. Vzz is the tensor's principal value of largest size. A coupling is the size of eQVzz/h, for the isotope's tabulated quadrupole moment Q (Stone, IAEA, INDC(NDS)-0833, 2021). A site's number counts its element's sites in the structure's order.", "The gradients are those of the magnetic state, whose order, uneven filling of the orbitals or slight distortion can give a site a gradient or an asymmetry that the structure's symmetry forbids. Where it makes a site's atoms differ, the largest is given. An NQR line leaves out the hyperfine field of that order, which would split it."], "caution": "Some of these results are doubtful; see the notes after them.", "structure": {"cell": {"a": 4.975, "b": 13.995, "c": 4.031}, "sites": [["Mo", "4c", 0, 0.1244, 0.25], ["Ni", "8g", 0.246, 0.4584, 0.25], ["Ni", "8g", 0.2489, 0.292, 0.25], ["Ru", "4c", 0, 0.6251, 0.25]], "relaxed_in": "r²SCAN", "starting_structure": "a calculated one from the Alexandria database"}, "values": {"sites": {"Mo": {"Vzz_1e21_V_per_m2": 0.66, "asymmetry": 0.48, "Vzz_axis": "along a (towards a neighbouring Ru)", "isotope": "95Mo", "quadrupole_coupling_size_MHz": 0.352, "highest_NQR_line_MHz": 0.101}, "Ni1": {"Vzz_1e21_V_per_m2": 0.67, "asymmetry": 0.19, "isotope": "61Ni", "quadrupole_coupling_size_MHz": 2.63, "highest_NQR_line_MHz": 1.32}, "Ni2": {"Vzz_1e21_V_per_m2": 0.8, "asymmetry": 0.08, "isotope": "61Ni", "quadrupole_coupling_size_MHz": 3.13, "highest_NQR_line_MHz": 1.57}, "Ru": {"Vzz_1e21_V_per_m2": 2.21, "asymmetry": 0.54, "isotope": "101Ru", "quadrupole_coupling_size_MHz": 24.6, "highest_NQR_line_MHz": 7.02}}}, "ground_state": {"method": "r²SCAN", "program": "our DFT code", "energy_above_hull_meV_per_atom": 42, "magnetic_order": "ferromagnetic", "kind_of_order_is_decided_in_this_method": false}, "notes_on_the_results": {"notes": ["At Mo, a coarser mesh of k-points changes the gradient by 6%.", "By Löwdin's projections, Mo's d orbitals hold 5.37 electrons, and dxy + dx²−y² − (dxz + dyz)/2 − dz² is +0.03, with z along the axis of Vzz. These counts move charge from anions to cations, so they compare only between sites with like neighbours, and to about 0.03 electron. A positive imbalance makes Vzz more positive, but uneven p orbitals, which aren't counted, often outweigh it.", "The gradient at Ni1 and Ni2 is less sure than the known error says. In our repeats of gradients over 0.3 × 10²¹ V/m² that passed our other checks, our DFT code's and VASP's sizes differed by over a quarter at 17 of 48 sites of Ni and 12 of 44 of Ir, against 4% of all others.", "At Ni1, Ni2 and Ru, a coarser mesh of k-points may change the gradient by up to a quarter, or by 0.04 × 10²¹ V/m² where it is small.", "The remaining notes are on the crystal's structure and ground state.", "The magnetic order is undecided, since the lowest states are too close to rank with confidence. DFT often gives a metal weak moments that the real one lacks, so this one's may not be real."]}, "run_times": {"this_property": ["Our DFT code, r²SCAN single point with electric field gradients, 2 runs (12 atoms, spin-polarised): 36 s (660 k-points) and 2.9 min (1,350 k-points) on 16 vCPUs.", "Our DFT code, r²SCAN single point (12 atoms, 660 k-points, spin-polarised): 48 s on 16 vCPUs (AMD EPYC).", "Together these used 69 vCPU-minutes."]}}